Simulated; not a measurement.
{"what": "The passage of one V atom through monolayer 1H-WS₂ with two neighbouring S vacancies in the upper face.", "series": ["Metals through monolayer 1H-WS₂ with two neighbouring S vacancies in the upper face (the metal changes)", "V through openings in monolayer 1H-WS₂ (the opening changes)"], "method": "Plane-wave PAW DFT in our DFT code, with a smooth cutoff about 390 eV, Gaussian smearing of 0.01 eV, a dipole correction and a search for lower electronic states at each minimum and top. Structures, and every value that names no other method, are from r²SCAN+rVV10 on Γ alone, at its own lattice constant. The values of HSE06+rVV10, rev-vdW-DF2, RPBE are single points at those structures, and not their own minima or saddles. HSE06's rVV10 has our DFT code's own fitted damping. RPBE has no dispersion. Each value under energies includes the change that r²SCAN+rVV10 gave on a Γ-centred 3×3 k-mesh. The periodic cell is neutral, with one guest, and the sheet free-standing, with no substrate, metal film or field. Energies are static, with no zero-point or thermal terms, and with collinear spin and no spin–orbit coupling.", "search": "The learned potential PET-MAD-S 1.6 proposed the structures: it dropped the atom on up to ten spots of each face (or of one, where they're alike) and put it at 16 random places in the sheet, all within 2.3 Å of the defect's middle, and relaxed 14 ways through, of which 2 had their minima relaxed in DFT. The minima and tops given here were then relaxed in r²SCAN+rVV10, with every atom free and the cell fixed, the tops by a climbing elastic band. The atom was also dropped into the widest channel in r²SCAN+rVV10 itself. The path is the lowest over all those hops, which may be joined through copies by symmetry. Hops that looked far lower than the highest weren't climbed. No path was tried on which the atom stays behind in place of one of the sheet's, so a lower route may exist.", "lab_check": "The barriers are unchecked, as we found no measured one for a metal's passage through a known opening. Against related measurements, mostly on supported sheets or bulk crystals, r²SCAN+rVV10 missed two of our marks. Taking a top under the free atom's energy plus 0.3 eV as passable, it gave 4 of 5 reported outcomes (3 of them inferred with DFT's help), but not the only one that was blocked, Au at bilayer silica. For K on graphene it gave a binding 46% (0.46 eV) stronger, and a height just over 7% lower, than those on graphite, against marks of 25% and 7%. It met our marks on 6 bond lengths in graphene's holes (1.2% off on average; 4 are EXAFS fits of N-doped carbon powders) and on adatoms' sites and magnetism (5 of 6 right, but not Co's site).", "known_errors": "The search can miss a lower path or minimum. A second one, with other random starts and twice the effort, moved 5 of 58 random cases' barriers by over 0.1 eV: one down by 0.4 eV (53%), and four up by 8 to 14%. Another learned potential led DFT to a barrier over 0.1 eV lower in 2 of 27 (by 4 to 5%), and to such a deeper minimum in 1 of 28 (by 7% of its binding). Cells about twice as large moved 10 barriers by 0.05 eV on average (1.5% of their mean, but 45% of the smallest), and their binding energies by up to 7%, though the cases that depend most on the k-mesh weren't among them. In 4 cases VASP, on the same structures, differed by up to 0.02 eV in the barrier (at most 8%) and up to 0.13 eV in the binding energy (29% of that one).", "definitions": "A minimum counts if the guest has pulled none of the sheet's atoms from its place and lies within 3.1 Å of the defect's axis, or else only where no other was found. A landing is the lowest such one that an atom dropped from that side relaxed into, which can lie within the sheet, or at which the proposed paths stopped at over 2.1 Å from the middle on that side, if the way from there has the same top. A barrier is the path's top over that landing, so it leaves out the energy to get away again afterwards. The binding energy is the free atom's and the empty sheet's, less that of the deepest minimum that counts, which needn't lie on the path. A height is over the sheet's middle plane, as that lies about the atom. The solid metal is bcc V.", "empty_sheet": {"cell": "W27S52", "unstrained_lattice_constant_A": 3.17, "faces_are_alike": false, "widest_straight_channel_radius_to_the_nuclei_A": 1.66, "cell_moment_muB": {"r²SCAN+rVV10": 0.0, "HSE06+rVV10": 0.0, "rev-vdW-DF2": 0.0, "RPBE": 0.0}, "highest_filled_and_lowest_empty_level_from_the_upper_vacuum_eV": {"r²SCAN+rVV10": [-5.89, -4.6], "HSE06+rVV10": [-6.15, -4.44]}, "about": "This is the lowest form that was found from starts near the plain cut. One whose atoms have hopped to other sites could be lower.", "largest_move_as_the_opening_relaxed_A": 0.27}, "free_atom_moment_muB": {"r²SCAN+rVV10": 5.0, "HSE06+rVV10": 5.0, "rev-vdW-DF2": 5.0, "RPBE": 5.0}, "energies": {"barrier_from_above_eV": {"r²SCAN+rVV10": 3.25, "HSE06+rVV10": 3.62, "rev-vdW-DF2": 2.95, "RPBE": 3.29}, "barrier_from_below_eV": {"r²SCAN+rVV10": 1.61, "HSE06+rVV10": 2.12, "rev-vdW-DF2": 1.03, "RPBE": 1.49}, "binding_energy_eV": {"r²SCAN+rVV10": 4.02, "HSE06+rVV10": 3.72, "rev-vdW-DF2": 4.35, "RPBE": 3.62}, "top_over_the_free_atom_eV": {"r²SCAN+rVV10": -0.77, "HSE06+rVV10": -0.1, "rev-vdW-DF2": -1.4, "RPBE": -0.33}, "deepest_minimum_over_the_solid_metal_eV": {"r²SCAN+rVV10": 0.89}, "top_over_the_solid_metal_eV": {"r²SCAN+rVV10": 4.14}, "deepest_minimum_over_an_adatom_on_the_perfect_sheet_eV": {"r²SCAN+rVV10": -2.08, "HSE06+rVV10": -2.2, "rev-vdW-DF2": -2.14, "RPBE": -2.07}, "top_over_an_adatom_on_the_perfect_sheet_eV": {"r²SCAN+rVV10": 1.17, "HSE06+rVV10": 1.42, "rev-vdW-DF2": 0.8, "RPBE": 1.22}}, "agreement": {"barrier_from_above": "The 4 functionals span 0.67 eV (21% of r²SCAN+rVV10's value), and agree on the sign.", "binding_energy": "The 4 functionals span 0.73 eV (18% of r²SCAN+rVV10's value), and agree on the sign.", "top_over_the_free_atom": "The 4 functionals span 1.30 eV (169% of r²SCAN+rVV10's value), and agree on the sign."}, "rates": {"about": "log₁₀ of the passages a second of an atom at the upper landing, by Arrhenius's law with an assumed, and not calculated, attempt frequency of 10¹³ per second. It leaves out getting away on the far side, and the atom's leaving by easier ways.", "at_100_C": {"r²SCAN+rVV10": -30.9, "HSE06+rVV10": -35.9, "rev-vdW-DF2": -26.8, "RPBE": -31.4, "spread_in_decades": 9.0}, "at_400_C": {"r²SCAN+rVV10": -11.3, "HSE06+rVV10": -14.1, "rev-vdW-DF2": -9.1, "RPBE": -11.6, "spread_in_decades": 5.0}}, "landing_from_above": {"height_A": 1.9, "nearest_neighbours_A": {"W": [2.53, 2.61, 2.71], "S": [2.69, 2.75]}, "guest_hirshfeld_moment_muB": 1.38, "guest_bader_charge_e": 0.89, "largest_move_of_a_sheet_atom_A": 0.13, "cell_moment_muB": {"r²SCAN+rVV10": 1.0, "HSE06+rVV10": 1.0, "rev-vdW-DF2": 1.0, "RPBE": 1.0}, "highest_filled_and_lowest_empty_level_from_the_upper_vacuum_eV": {"r²SCAN+rVV10": [-5.37, -4.31], "HSE06+rVV10": [-5.62, -4.15]}}, "landing_from_below": {"height_A": -2.98, "nearest_neighbours_A": {"S": [2.34, 2.35, 2.35], "W": [2.96]}, "guest_hirshfeld_moment_muB": 3.01, "guest_bader_charge_e": 1.12, "largest_move_of_a_sheet_atom_A": 0.12, "cell_moment_muB": {"r²SCAN+rVV10": 3.0, "HSE06+rVV10": 3.0, "rev-vdW-DF2": 3.0, "RPBE": 3.0}, "highest_filled_and_lowest_empty_level_from_the_upper_vacuum_eV": {"r²SCAN+rVV10": [-5.07, -4.68], "HSE06+rVV10": [-5.29, -4.45]}}, "top_of_the_path": {"height_A": 0.07, "nearest_neighbours_A": {"S": [2.31, 2.39, 2.44, 2.67], "W": [2.35, 2.41, 2.6, 2.98]}, "guest_hirshfeld_moment_muB": 0.26, "guest_bader_charge_e": 1.01, "sheet_bonds_opened": ["S–W from 2.37 to 3.81 Å", "S–W from 2.38 to 3.26 Å"], "largest_move_of_a_sheet_atom_A": 1.43, "cell_moment_muB": {"r²SCAN+rVV10": 1.0, "HSE06+rVV10": 1.0, "rev-vdW-DF2": 1.0, "RPBE": 1.0}, "highest_filled_and_lowest_empty_level_from_the_upper_vacuum_eV": {"r²SCAN+rVV10": [-5.52, -4.99], "HSE06+rVV10": [-5.78, -4.8]}, "energy_of_bending_the_sheet_alone_eV": 5.63}, "path": {"about": "From above to below, in r²SCAN+rVV10, without the finer mesh. Energies count from the landing from above, and the images' include the smearing's entropy.", "steps": [{"minimum_eV": 0.0, "height_A": 1.9, "nearest_neighbours_A": {"W": [2.53, 2.61, 2.71], "S": [2.69, 2.75]}}, {"hop": "climbed", "top_eV": 3.2, "images_height_A": [1.9, 1.79, 1.24, 0.69, 0.31, 0.07, -0.26, -0.48, -0.6], "images_eV": [0.0, 0.26, 1.38, 2.95, 2.93, 3.2, 2.86, 1.95, 1.74], "images_cell_moment_muB": [1.0, 1.0, 1.0, 1.0, 1.0, 1.0, 1.0, 1.0, 1.0]}, {"minimum_eV": 1.74, "height_A": -0.6, "nearest_neighbours_A": {"S": [2.23, 2.24, 2.42, 2.44], "W": [2.33, 2.77, 2.8, 3.17, 3.2]}}, {"hop": "climbed", "top_eV": 2.58, "images_height_A": [-0.6, -0.91, -1.42, -1.67, -2.08, -2.61, -2.98], "images_eV": [1.74, 2.09, 2.16, 2.25, 2.58, 2.0, 1.63], "images_cell_moment_muB": [1.0, 1.0, 1.0, 1.0, 1.0, 3.0, 3.0]}, {"minimum_eV": 1.63, "height_A": -2.98, "nearest_neighbours_A": {"S": [2.34, 2.35, 2.35], "W": [2.96]}}], "crosses_this_far_from_the_axis_A": 1.7, "higher_paths_tops_eV": [4.09]}, "structures": {"about": "Cartesian positions in Å, from r²SCAN+rVV10, of the guest and of 24 of the sheet's atoms about its way.", "cell": [[14.265, 8.236, 0.0], [-14.265, 8.236, 0.0], [0.0, 0.0, 17.0]], "empty": ["W 2.26 -0.50 -0.12", "S 3.82 -1.36 1.51", "S -3.84 1.38 1.53", "S -3.96 1.39 -1.59", "W -0.72 -0.42 -0.20", "S 0.77 -1.39 -1.75", "W -2.30 2.25 -0.09", "S -0.82 1.36 -1.75", "S -2.33 4.03 1.52", "S -2.40 4.11 -1.60", "W 0.70 2.21 -0.12", "S 2.15 1.24 1.50", "S 2.37 1.37 -1.62", "W -0.79 5.00 -0.03", "S 0.73 3.99 1.51", "S 0.80 4.10 -1.60", "W -2.32 -3.15 -0.02", "S -0.73 -4.01 1.53", "S -0.77 -4.12 -1.59", "W 0.80 -3.12 -0.10", "S -5.47 -1.34 1.58", "W -3.89 -0.43 -0.02", "S -2.17 -1.25 1.49", "S -2.35 -1.36 -1.65"], "landing_from_above": ["V -0.69 1.08 1.69", "W 2.27 -0.52 -0.15", "S 3.82 -1.37 1.50", "S -3.81 1.37 1.53", "S -3.99 1.36 -1.60", "W -0.71 -0.45 -0.32", "S 0.85 -1.42 -1.84", "W -2.31 2.26 -0.14", "S -0.81 1.38 -1.83", "S -2.33 4.04 1.51", "S -2.39 4.16 -1.62", "W 0.73 2.22 -0.20", "S 2.06 1.19 1.52", "S 2.42 1.34 -1.65", "W -0.80 5.03 -0.05", "S 0.71 3.98 1.49", "S 0.79 4.16 -1.63", "W -2.31 -3.14 -0.02", "S -0.71 -3.99 1.52", "S -0.79 -4.13 -1.60", "W 0.81 -3.12 -0.14", "S -5.47 -1.34 1.60", "W -3.90 -0.44 -0.02", "S -2.12 -1.18 1.48", "S -2.42 -1.39 -1.69"], "landing_from_below": ["V -0.87 -0.50 -3.13", "W 2.30 -0.39 -0.16", "S 3.81 -1.33 1.49", "S -3.85 1.36 1.54", "S -3.98 1.38 -1.60", "W -0.78 -0.45 -0.18", "S 0.83 -1.37 -1.76", "W -2.33 2.19 -0.11", "S -0.77 1.40 -1.76", "S -2.32 3.99 1.51", "S -2.39 4.10 -1.59", "W 0.81 2.19 -0.16", "S 2.22 1.28 1.52", "S 2.45 1.41 -1.68", "W -0.78 4.98 -0.03", "S 0.76 3.97 1.49", "S 0.83 4.12 -1.61", "W -2.35 -3.19 -0.03", "S -0.75 -4.01 1.54", "S -0.79 -4.14 -1.60", "W 0.73 -3.11 -0.11", "S -5.49 -1.35 1.59", "W -3.93 -0.44 -0.03", "S -2.20 -1.27 1.49", "S -2.44 -1.41 -1.66"], "top_of_the_path": ["V -1.63 0.36 0.09", "W 2.41 -0.49 -0.04", "S 3.91 -1.40 1.56", "S -3.70 1.41 1.42", "S -4.04 1.37 -1.66", "W -0.01 -1.19 0.77", "S 0.76 -1.42 -1.44", "W -2.43 2.59 -0.32", "S -0.89 1.49 -1.78", "S -2.38 4.18 1.43", "S -2.43 4.39 -1.81", "W 0.64 2.26 -0.13", "S 2.15 1.30 1.54", "S 2.32 1.36 -1.58", "W -0.81 5.08 -0.12", "S 0.66 4.04 1.48", "S 0.80 4.12 -1.63", "W -2.33 -3.18 0.06", "S -0.70 -4.07 1.60", "S -0.82 -4.14 -1.59", "W 0.90 -3.36 -0.12", "S -5.59 -1.36 1.63", "W -4.08 -0.51 -0.01", "S -2.34 -1.33 1.70", "S -2.38 -1.29 -1.46"]}, "run_times": ["relaxation with r²SCAN+rVV10 in our DFT code (3 atoms): 5 s on 8 vCPUs (AMD EPYC).", "starting structures, relaxed by the learned potential PET-MAD-S 1.6 (79 atoms): 59 s on 4 vCPUs (AMD EPYC).", "r²SCAN+rVV10 relaxations in our DFT code, with searches for lower electronic states, 28 runs (79 to 80 atoms): 67 to 1,745 s each on 16 vCPUs (AMD EPYC, Intel Xeon).", "a search for resting places and paths, by the learned potential PET-MAD-S 1.6 (80 atoms): 1,821 s on 8 vCPUs (AMD EPYC).", "r²SCAN+rVV10 climbing elastic band in our DFT code, with a search for lower electronic states at its top, 5 runs (80 atoms): 838 to 3,104 s each on 16 vCPUs (AMD EPYC, Intel Xeon).", "single points in our DFT code, with searches for lower electronic states, by r²SCAN+rVV10, rev-vdW-DF2, RPBE, 5 runs (1 to 80 atoms): 229 to 1,043 s each on 16 vCPUs (AMD EPYC, Intel Xeon).", "HSE06+rVV10 single point in our DFT code, started from r²SCAN+rVV10's, with searches for lower electronic states, 3 runs (80 atoms): 34 to 52 s each on one H100.", "single points in our DFT code, with searches for lower electronic states, by r²SCAN+rVV10 (79 atoms): 250 s on 16 vCPUs (AMD EPYC).", "HSE06+rVV10 single point in our DFT code, started from r²SCAN+rVV10's, with searches for lower electronic states, 2 runs (1 to 79 atoms): 19 to 25 s each on one H200.", "r²SCAN+rVV10 relaxation of the solid metal in our DFT code (1 atoms): 21 s on 8 vCPUs (AMD EPYC)."]}